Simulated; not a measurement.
{"formula": "ScAgGa", "space_group": "P6_3/mmc", "property": "magnetic ground state among collinear orders", "method": {"name": "r²SCAN", "program": "dft", "known_error": "On metals with no moment on V to Ni or in an f shell in our tests, it told rightly whether a magnet has a net moment or is an antiferromagnet in 4 of 7, gave moments to 7 of 18 that have no magnetic order, and made weak magnets' moments several times too large. Its competing phases and elements may have used any of our builds. Put on one zero, their energies agreed within 0.13 meV per atom in nine of ten, but about one magnetic run in fifty ended in another state."}, "notes": ["The moments are spins alone, and a site's is that within a sphere whose radius is about 0.4 of its atom's shortest bond.", "The polarisation is averaged over about 0.1 eV."], "caution": "Some of these results are doubtful; see the notes after them.", "structure": {"cell": {"a": 4.467, "c": 6.381}, "sites": [["Sc", "2a", 0, 0, 0], ["Ag", "2c", "1/3", "2/3", 0.25], ["Ga", "2d", "1/3", "2/3", 0.75]], "relaxed_in": "r²SCAN", "starting_structure": "a calculated one from the Alexandria database"}, "values": {"magnetic_order": "ferromagnetic", "kind_of_order_is_decided_in_this_method": false, "net_moment_μB_per_formula_unit": 0.15, "magnetisation_T": 0.031, "site_moments_μB": {"Sc": 0.1}, "spin_polarisation_at_fermi_level_percent": 30, "list_of_orders": [{"order": "parallel spins", "energy_meV_per_magnetic_atom": 0}, {"order": "no moments", "energy_meV_per_magnetic_atom": 0.9}]}, "ground_state": {"method": "r²SCAN", "program": "dft", "energy_above_hull_meV_per_atom": 28}, "notes_on_the_results": {"notes": ["By their coarse meshes of k-points, the list's energies can be several meV off.", "The crystal lies 28 meV per atom above another structure of this formula, one built by analogy with a form of CeAgGa, in space group Imm2.", "The magnetic order is undecided, since the lowest states are too close to rank with confidence. The values are for one of them. DFT often gives a metal weak moments that the real one lacks, so this one's may not be real.", "This is the lowest state found from seven collinear starts. The list's distances and energies, per Sc, are from rougher runs with fewer k-points, on the structure relaxed from parallel spins. With the two compared states relaxed and with the full k-points, the best other state lies 0.2 meV per Sc higher."]}}